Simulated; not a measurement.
{"series": "Binding of C₂H₃O₂⁻, to give Zn(II) with n × acetate, at a net charge of +2 − n", "what_changes": "the number of ligands, n", "about": "These values are gathered from the members' own records, and the series may have further members that aren't given here. A pair of members is compared in the methods that have both. The methods disagree on it if two put it in opposite orders, each by more than any stated margin, and it's otherwise too close to tell if one is within that margin. Signs are counted likewise. A percentage is null where the mean size is within the margin. Agreement between methods doesn't show that they're right.", "quantities": [{"quantity": "log₁₀ K of binding, with 12 outer waters", "methods_and_checks": ["Single points in def2-TZVPD and SMD water, with any CCSD(T) in a local approximation (DLPNO) and near its basis limit, on B3LYP-D4's structures and vibrations of the lowest forms that a learned potential proposed, at 25 °C. Any CCSD(T) has ωB97M-V's outer waters. All methods share their arrangements, which scatter by about 6 kJ/mol a solute, so small differences between members may be chance. Against 553 binding constants that were measured, or follow from measured constants, ωB97M-V's values with 12 outer waters were 2.5 powers of ten off on average (50% of their mean size), with a mean error of +1.8. The other methods' average misses were: PBE0-D3(BJ) 3.3, r²SCAN-D4 2.9, CCSD(T) 2.5 (on 131). Between like-charged cases that differ only in the ion or the ligand, the 2741 changes were off by 67% of their measured mean size, and 92% of the 1754 of a power of ten or more had the right sign. Within one oxidation state, the 2708 changes were off by 67% of their measured mean size, and 92% of the 1736 of a power of ten or more had the right sign. The check of ωB97M-V, whose marks were 2 powers of ten, 50% and 85%, was missed."], "members": [{"member": "n = 1", "note": "[Zn(H₂O)₆]²⁺ + C₂H₃O₂⁻ ⇌ [Zn(C₂H₃O₂)(H₂O)₅]⁺ + H₂O.", "ωB97M-V": 2.7, "PBE0-D3(BJ)": 3.0, "r²SCAN-D4": 2.6, "CCSD(T)": 2.9}, {"member": "n = 2", "note": "[Zn(C₂H₃O₂)(H₂O)₅]⁺ + C₂H₃O₂⁻ ⇌ [Zn(C₂H₃O₂)₂(H₂O)₄] + H₂O.", "ωB97M-V": 1.4, "PBE0-D3(BJ)": 1.9, "r²SCAN-D4": 1.8, "CCSD(T)": 1.8}, {"member": "n = 3", "note": "[Zn(C₂H₃O₂)₂(H₂O)₄] + C₂H₃O₂⁻ ⇌ [Zn(C₂H₃O₂)₃(H₂O)₃]⁻ + H₂O.", "ωB97M-V": 0.2, "PBE0-D3(BJ)": 0.2, "r²SCAN-D4": -0.5}], "agreement": {"margin": 0.5, "all methods": {"on_each_member's_sign": {"agree": 2, "disagree": 0, "too_close_to_tell": 1}, "on_each_pair's_order": {"agree": 3, "disagree": 0}}, "PBE0-D3(BJ) against ωB97M-V": {"on_each_member's_sign": {"agree": 2, "disagree": 0, "too_close_to_tell": 1}, "on_each_pair's_order": {"agree": 3, "disagree": 0}, "mean_difference": 0.267, "mean_absolute_difference_as_percent_of_the_mean_size": 18.6, "mean_absolute_difference_in_changes_between_members_as_percent_of_their_mean_size": 20.0}, "r²SCAN-D4 against ωB97M-V": {"on_each_member's_sign": {"agree": 2, "disagree": 0, "too_close_to_tell": 1}, "on_each_pair's_order": {"agree": 3, "disagree": 0}, "mean_difference": -0.133, "mean_absolute_difference_as_percent_of_the_mean_size": 27.9, "mean_absolute_difference_in_changes_between_members_as_percent_of_their_mean_size": 44.0}, "CCSD(T) against ωB97M-V": {"on_each_member's_sign": {"agree": 2, "disagree": 0}, "on_each_pair's_order": {"agree": 1, "disagree": 0}, "mean_difference": 0.3, "mean_absolute_difference_as_percent_of_the_mean_size": 14.6, "mean_absolute_difference_in_changes_between_members_as_percent_of_their_mean_size": 15.4}}}, {"quantity": "log₁₀ K of binding, with no outer waters", "methods_and_checks": ["Single points in def2-TZVPD and SMD water, with any CCSD(T) in a local approximation (DLPNO) and near its basis limit, on B3LYP-D4's structures and vibrations of the lowest forms that a learned potential proposed, at 25 °C. Each species' form was chosen by ωB97M-V, allowing for outer waters, and so needn't be its lowest without them, or in another method. Against 553 binding constants that were measured, or follow from measured constants, ωB97M-V's values with no outer waters were 9.3 powers of ten off on average (185% of their mean size), with a mean error of +9.3. The other methods' average misses were: PBE0-D3(BJ) 10.0, r²SCAN-D4 10.1, LC-ωPBE-D3(BJ) 10.4, CCSD(T) 9.1 (on 188). Between like-charged cases that differ only in the ion or the ligand, the 2741 changes were off by 121% of their measured mean size, and 93% of the 1754 of a power of ten or more had the right sign. Within one oxidation state, the 2708 changes were off by 120% of their measured mean size, and 93% of the 1736 of a power of ten or more had the right sign. The check of ωB97M-V, whose marks were 2 powers of ten, 50% and 85%, was missed."], "members": [{"member": "n = 1", "note": "[Zn(H₂O)₆]²⁺ + C₂H₃O₂⁻ ⇌ [Zn(C₂H₃O₂)(H₂O)₅]⁺ + H₂O.", "ωB97M-V": 7.0, "PBE0-D3(BJ)": 7.4, "r²SCAN-D4": 7.9, "LC-ωPBE-D3(BJ)": 7.0, "CCSD(T)": 7.2}, {"member": "n = 2", "note": "[Zn(C₂H₃O₂)(H₂O)₅]⁺ + C₂H₃O₂⁻ ⇌ [Zn(C₂H₃O₂)₂(H₂O)₄] + H₂O.", "ωB97M-V": 5.1, "PBE0-D3(BJ)": 5.3, "r²SCAN-D4": 5.9, "LC-ωPBE-D3(BJ)": 5.0, "CCSD(T)": 5.5}, {"member": "n = 3", "note": "[Zn(C₂H₃O₂)₂(H₂O)₄] + C₂H₃O₂⁻ ⇌ [Zn(C₂H₃O₂)₃(H₂O)₃]⁻ + H₂O.", "ωB97M-V": 3.8, "PBE0-D3(BJ)": 3.3, "r²SCAN-D4": 4.2, "LC-ωPBE-D3(BJ)": 3.1}], "agreement": {"margin": 0.5, "all methods": {"on_each_member's_sign": {"agree": 3, "disagree": 0}, "on_each_pair's_order": {"agree": 3, "disagree": 0}}, "PBE0-D3(BJ) against ωB97M-V": {"on_each_member's_sign": {"agree": 3, "disagree": 0}, "on_each_pair's_order": {"agree": 3, "disagree": 0}, "mean_difference": 0.0333, "mean_absolute_difference_as_percent_of_the_mean_size": 6.9, "mean_absolute_difference_in_changes_between_members_as_percent_of_their_mean_size": 28.1}, "r²SCAN-D4 against ωB97M-V": {"on_each_member's_sign": {"agree": 3, "disagree": 0}, "on_each_pair's_order": {"agree": 3, "disagree": 0}, "mean_difference": 0.7, "mean_absolute_difference_as_percent_of_the_mean_size": 13.2, "mean_absolute_difference_in_changes_between_members_as_percent_of_their_mean_size": 15.6}, "LC-ωPBE-D3(BJ) against ωB97M-V": {"on_each_member's_sign": {"agree": 3, "disagree": 0}, "on_each_pair's_order": {"agree": 3, "disagree": 0}, "mean_difference": -0.267, "mean_absolute_difference_as_percent_of_the_mean_size": 5.0, "mean_absolute_difference_in_changes_between_members_as_percent_of_their_mean_size": 21.9}, "CCSD(T) against ωB97M-V": {"on_each_member's_sign": {"agree": 2, "disagree": 0}, "on_each_pair's_order": {"agree": 1, "disagree": 0}, "mean_difference": 0.3, "mean_absolute_difference_as_percent_of_the_mean_size": 5.0, "mean_absolute_difference_in_changes_between_members_as_percent_of_their_mean_size": 10.5}}}, {"quantity": "the product's shortest bond from the centre to that ligand, in Å", "methods_and_checks": ["B3LYP-D4 in C-PCM water, with no outer waters. Each species' form was chosen by ωB97M-V, allowing for outer waters, and so needn't be its lowest without them, or in another method."], "members": [{"member": "n = 1", "note": "In [Zn(C₂H₃O₂)(H₂O)₅]⁺.", "B3LYP-D4": 2.045}, {"member": "n = 2", "note": "In [Zn(C₂H₃O₂)₂(H₂O)₄].", "B3LYP-D4": 2.06}, {"member": "n = 3", "note": "In [Zn(C₂H₃O₂)₃(H₂O)₃]⁻.", "B3LYP-D4": 2.075}]}]}